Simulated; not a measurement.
{"formula": "Sc5ZrN4", "space_group": "C2/m", "property": "plasma frequency and Fermi velocity", "method": {"name": "r²SCAN", "program": "The DFT code and BoltzTraP2 26.3.1", "known_error": "In our tests on 28 metals, its plasma frequencies missed the measured ones by 13% in the median and were mostly too high, most of all in the magnets Fe and FeSn, at 1.7 and 2.6 times the measured."}, "notes": ["BoltzTraP2 interpolated the bands from 3033 irreducible k-points. The sums over the Fermi surface are at 300 K, without spin–orbit coupling. The plasma frequency is Drude's, unscreened. All electrons are taken to have one mean free path λ, which isn't calculated. Correlations that make electrons heavier are left out."], "structure": {"cell": {"a": 13.951, "b": 3.214, "c": 6.481, "beta": 103.47}, "sites": [["Sc", "2a", 0, 0, 0], ["Sc", "4i", 0.3332, 0, 0.6497], ["Sc", "4i", 0.3372, 0, 0.1848], ["Zr", "2c", 0, 0, 0.5], ["N", "4i", 0.1686, 0, 0.5874], ["N", "4i", 0.4996, 0, 0.2467]], "relaxed_in": "r²SCAN", "starting_structure": "a calculated one from the Alexandria database"}, "values": {"plasma_frequency_eV": 2.7, "rms_fermi_velocity_1e5_m_per_s": 3.62, "resistivity_times_mean_free_path_1e-16_ohm_m2": 25.9, "lowest_plasma_frequency_eV": 1.83, "highest_plasma_frequency_eV": 3.64, "resistivity_times_mean_free_path_along_best_axis_1e-16_ohm_m2": 14.6, "resistivity_times_mean_free_path_along_worst_axis_1e-16_ohm_m2": 53.1}, "ground_state": {"method": "r²SCAN", "program": "dft", "energy_above_hull_meV_per_atom": 58, "magnetic_order": "none"}, "notes_on_the_results": {"notes": ["The plasma frequency is 3.64 eV along b, 2.30 at 18° from a and 1.83 at 18° from the normal to the ab plane, with a root mean square of 2.70.", "The resistivity times λ is 14.6 × 10⁻¹⁶ Ω m² along b, 35.4 at 17° from a and 53.1 at 17° from the normal to the ab plane, with a harmonic mean of 25.9."]}, "run_times": {"this_property": ["r²SCAN single point with band energies, 8 runs (10 atoms, 288 k-points): from 8 s (bands at 144 k-points) to 20 s (bands at 1,516 k-points) on 16 vCPUs (AMD EPYC), summing to 1.8 min.", "BoltzTraP2, band interpolation and Boltzmann transport, 4 runs (10 atoms, 4 bands): from 2 s (144 irreducible k-points) to 42 s (3,033 irreducible k-points) on 4 vCPUs (Intel Xeon), summing to 53 s.", "Together these used 32 vCPU-minutes."]}}